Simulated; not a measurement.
{"formula": "Fr2CuCl5", "space_group": "I4mm", "property": "electric field gradients and quadrupole couplings", "method": {"name": "r²SCAN+rVV10", "program": "dft", "known_error": "In our tests on 74 crystals, 83 quadrupole couplings of various elements lay typically 10% from the measured ones, and within 25% four times in five, though small ones can be far off."}, "notes": ["The gradients are for atoms at rest. Vzz is the tensor's principal value of largest size. A coupling is the size of eQVzz/h, for the isotope's tabulated quadrupole moment Q (Stone, IAEA, INDC(NDS)-0833, 2021). A site's number counts its element's sites in the structure's order.", "We haven't compared a gradient at Fr with measurement, so the known error doesn't cover it.", "The values leave out spin–orbit coupling.", "The remaining notes are on the crystal's structure and ground state.", "Nearly all the compounds of Fr from which the hull is built are copies of like elements' compounds, so a missing competing phase is likelier than usual.", "r²SCAN binds monovalent Cu in halides too weakly against divalent Cu and the metal, by 0.3 to 0.5 eV for each Cu atom in our tests against measurement. So it makes the real CuCl, CuBr and CuI unstable, and halides with less Cu too stable."], "caution": "The crystal's structure or ground state is in some doubt; see the notes after the results.", "values": {"sites": {"Fr": {"Vzz_1e21_V_per_m2": 20.7, "asymmetry": 0.28}, "Cu": {"Vzz_1e21_V_per_m2": -17.6, "asymmetry": 0.0, "Vzz_axis": "along c", "isotope": "63Cu", "quadrupole_coupling_size_MHz": 93.7, "highest_NQR_line_MHz": 46.9}, "Cl1": {"Vzz_1e21_V_per_m2": 6.74, "asymmetry": 0.0, "isotope": "35Cl", "quadrupole_coupling_size_MHz": 13.3, "highest_NQR_line_MHz": 6.66}, "Cl2": {"Vzz_1e21_V_per_m2": 24.3, "asymmetry": 0.18, "isotope": "35Cl", "quadrupole_coupling_size_MHz": 48.0, "highest_NQR_line_MHz": 24.1}}}, "structure": {"cell": {"a": 7.157, "c": 10.221}, "sites": [["Fr", "4b", 0, 0.5, 0], ["Cu", "2a", 0, 0, 0.2258], ["Cl", "2a", 0, 0, 0.9706], ["Cl", "8c", 0.2168, 0.2168, 0.2525]], "relaxed_in": "r²SCAN+rVV10", "starting_structure": "a guess, made by putting other elements into another crystal's structure, with its cell estimated from like compounds, by learned potentials and a fit to DFT's volumes"}, "ground_state": {"method": "r²SCAN+rVV10", "program": "dft", "energy_above_hull_meV_per_atom": 40, "magnetic_order": "none"}, "notes_on_the_results": {"notes": ["By Löwdin's projections, Cu's d orbitals hold 9.37 electrons, and dxy + dx²−y² − (dxz + dyz)/2 − dz² is −0.55, with z along the axis of Vzz. These counts move charge from anions to cations, so they compare only between sites with like neighbours, and to about 0.03 electron. A positive imbalance makes Vzz more positive, but uneven p orbitals, which aren't counted, often outweigh it.", "The remaining notes are on the crystal's structure and ground state.", "In r²SCAN+rVV10, a gap as narrow as this crystal's is often half the real one, or less."]}, "run_times": {"this_property": ["r²SCAN+rVV10 single point with electric field gradients (8 atoms, 144 k-points): 60 s on 4 vCPUs (Intel Xeon).", "r²SCAN+rVV10 single point (8 atoms, 144 k-points): 64 s on 4 vCPUs (Intel Xeon).", "Together these used 8.3 vCPU-minutes."]}}